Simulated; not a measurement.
{"formula": "Ca3Si2As4", "space_group": "P2_1/c", "property": "dielectric response", "method": {"name": "r²SCAN perturbation theory, at 0 K", "program": "dft", "known_error": "In our tests against measurements, in r²SCAN, electronic permittivities of main-group and closed-shell compounds were typically 4% too high (65 crystals), and static ones under 20 were 4% off (85, mostly measured at room temperature)."}, "notes": ["In our tests on crystals that have gaps under 1.5 eV and no Pb or Bi, the electronic permittivity was up to 40% off.", "The indices and the reflectance, at normal incidence, hold well below the gap and above the vibrations, and the polarisability is by Clausius and Mossotti's relation. A single permittivity is a mean over directions, and the single index and the reflectance follow from the mean electronic permittivity. The principal indices are listed lowest first, and the birefringence is their spread.", "Tensors have x along a and y in the plane of a and b, and a Born tensor is that of the atom at its site's listed position, with a row for each direction of the field. An element's sites are numbered in the structure's order.", "The listed frequencies are harmonic, at Γ and transverse, with each degenerate set given once. Stability away from Γ wasn't calculated.", "The remaining notes are on the crystal's structure and ground state.", "The gap in r²SCAN is typically 20 to 30% too narrow, by our tests."], "caution": "Some of these results are doubtful; see the notes after them.", "values": {"static_permittivity": 15.1, "electronic_permittivity": 9.24, "ionic_permittivity": 5.9, "refractive_index": 3.04, "principal_refractive_indices": [2.962, 2.987, 3.168], "birefringence": 0.206, "reflectance_below_the_gap": 0.255, "electronic_polarisability_Å3_per_formula_unit": 37.5, "static_permittivity_tensor": [[14.9, 0, 0], [0, 14.4, 0], [0, 0, 16.1]], "electronic_permittivity_tensor": [[8.78, 0, -0.07], [0, 8.92, 0], [-0.07, 0, 10.0]], "born_charges_e": [{"site": "Ca1", "mean": 2.4, "tensor": [[3.1, -0.15, 0.04], [0.18, 1.79, -0.18], [0.02, 0.25, 2.32]]}, {"site": "Ca2", "mean": 2.33, "tensor": [[2.56, -0.18, 0.03], [-0.08, 2.73, -0.02], [0.23, 0.2, 1.7]]}, {"site": "Ca3", "mean": 2.44, "tensor": [[1.88, 0.06, -0.01], [0.19, 2.81, -0.11], [-0.08, -0.16, 2.65]]}, {"site": "Si1", "mean": 1.79, "tensor": [[1.52, -0.31, 0.63], [-0.45, 1.7, 0.58], [0.34, 0.41, 2.13]]}, {"site": "Si2", "mean": 1.65, "tensor": [[1.06, -0.38, -0.4], [-0.47, 1.14, -0.25], [-0.11, 0.2, 2.76]]}, {"site": "As1", "mean": -2.85, "tensor": [[-2.47, -0.37, -0.38], [-0.2, -2.88, -0.51], [-0.42, -0.47, -3.19]]}, {"site": "As2", "mean": -2.54, "tensor": [[-2.64, -0.18, 0.18], [-0.11, -2.36, -0.4], [0.05, -0.48, -2.62]]}, {"site": "As3", "mean": -2.34, "tensor": [[-2.14, -0.31, 0.31], [-0.19, -1.96, -0.18], [0.42, -0.21, -2.93]]}, {"site": "As4", "mean": -2.89, "tensor": [[-2.86, 0.37, -0.41], [0.25, -2.97, 0.31], [-0.45, 0.43, -2.83]]}], "infrared_active_frequencies_cm-1": [55, 70, 89, 92, 93, 102, 109, 111, 119, 120, 123, 124, 127, 130, 137, 138, 142, 145, 147, 149, 153, 156, 161, 163, 164, 171, 175, 187, 193, 195, 197, 201, 202, 205, 208, 210, 215, 219, 228, 250, 251, 325, 335, 345, 365, 373, 383, 391, 392, 479, 492], "permittivity_that_each_adds": [0.0, 0.0, 0.01, 0.0, 0.09, 0.14, 0.06, 0.0, 0.05, 0.0, 0.02, 0.02, 0.01, 0.26, 0.0, 0.45, 0.0, 0.34, 0.04, 0.16, 0.2, 0.03, 0.05, 0.07, 0.01, 0.03, 0.0, 1.23, 0.01, 0.19, 0.66, 0.06, 0.34, 0.02, 0.35, 0.06, 0.02, 0.01, 0.03, 0.06, 0.08, 0.29, 0.14, 0.04, 0.0, 0.0, 0.16, 0.09, 0.01, 0.0, 0.0], "other_optical_frequencies_cm-1": [52, 63, 82, 85, 87, 91, 101, 105, 110, 111, 112, 118, 119, 122, 125, 131, 133, 135, 138, 140, 142, 145, 149, 153, 157, 159, 163, 166, 170, 174, 187, 188, 196, 200, 201, 201, 206, 209, 212, 212, 219, 225, 252, 254, 325, 346, 347, 367, 375, 383, 390, 392, 478, 492], "highest_polar_longitudinal_frequency_cm-1": 492}, "structure": {"cell": {"a": 7.284, "b": 17.683, "c": 7.15, "beta": 111.64}, "sites": [["Ca", "4e", 0.2192, 0.1838, 0.0129], ["Ca", "4e", 0.2548, 0.0602, 0.5114], ["Ca", "4e", 0.2612, 0.5594, 0.5027], ["Si", "4e", 0.2121, 0.6295, 0.0297], ["Si", "4e", 0.3153, 0.7402, 0.9202], ["As", "4e", 0.0081, 0.5616, 0.7521], ["As", "4e", 0.0385, 0.687, 0.2228], ["As", "4e", 0.4966, 0.1972, 0.7716], ["As", "4e", 0.4977, 0.5678, 0.2417]], "relaxed_in": "r²SCAN", "starting_structure": "a measured one from the Crystallography Open Database"}, "ground_state": {"method": "r²SCAN", "program": "dft", "energy_above_hull_meV_per_atom": 0, "magnetic_order": "none"}, "notes_on_the_results": {"notes": ["The k-mesh may be coarse for the vibrations. It wasn't refined further, since a small error in their forces would change the static permittivity by under 4%.", "The least direct gap is only 1.13 eV in r²SCAN, whose gaps are usually too narrow, so the electronic permittivity and the figures that grow with it may be too large. In our tests r²SCAN's ε∞ was 7% above measurement in GaAs, but 29% in Cu₂O, whose band edge has d states.", "Of the 5.90 that the ions add to the mean permittivity, 1.23 comes from the vibration at 187 cm⁻¹ (kinetic energy 70% Ca and 30% As) and 0.66 from that at 197 cm⁻¹ (65% Ca and 35% As). The lowest vibration that adds 0.1 or more is at 102 cm⁻¹ (71% As and 22% Ca), and adds 0.14. The polar vibrations' mean frequency, weighted by what each adds and taken over inverse squares, is 170 cm⁻¹.", "The lowest optical vibration's kinetic energy is 66% As, 18% Ca and 15% Si, and the highest one's 99% Si.", "The structure's symmetry forbids piezoelectricity.", "The remaining notes are on the crystal's structure and ground state.", "Learned potentials relaxed some other structures of this formula and put them higher, and DFT didn't calculate them, so one may still be lower."]}, "run_times": {"this_property": ["r²SCAN DFPT Γ-point phonons, permittivity and Born charges with their ground state (36 atoms, 30 k-points, further k-points of its own for the field's response): 15 min on 16 vCPUs (Intel Xeon)."]}}